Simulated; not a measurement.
{"property": "core-level binding energies and their shifts (XPS)", "surface": "amorphous Al₂O₃ with 7.2 F per nm²", "species": "CO (carbon monoxide), adsorbed whole. Its C is bonded to 1 Al of the surface.", "structure_from": "r²SCAN+rVV10 in our DFT code relaxed it, after a search with a learned potential. It's the lowest structure found in which the adsorbate stays whole, and its reactions, which may lead lower, weren't searched for. In that functional it lies at -0.62 eV from the clean slab and the free adsorbate.", "series": ["Core levels after adsorption of light diatomic gases on amorphous Al₂O₃ with 7.2 F per nm², changing the molecule", "Core levels after adsorption of CO on amorphous Al₂O₃, changing how the surface is ended"], "slab": "The slab was cut from a glass that the learned potential PET-MAD-S 1.6 quenched from the melt, and that r²SCAN+rVV10 relaxed to zero stress. Its lower part is held, and carries three split water molecules. That potential placed the water, and annealed the slab, and r²SCAN+rVV10 then chose among several forms. The top's F atoms took the places of the hydroxyls from four split water molecules. Here its cell has 36 Al, 54 O, 8 F, 6 H and C in all, on 1.11 nm², which makes 0.90 of the added species per nm². This is one patch of 1.1 nm² of one glass, whose sites differ from each other and from other patches'. The clean face is metastable, as a rearranged form of a slab of 103 atoms lies about 1.2 eV lower in r²SCAN+rVV10.", "definition": "A binding energy is the energy that takes one electron out of that atom's core shell, with the other electrons relaxed and the nuclei held, as in the main line of an X-ray photoelectron spectrum (XPS). It counts from the clean face's vacuum level, with the substrate's own lines held where they are on the clean face, as spectra are aligned in practice. A measured spectrum counts from the sample's Fermi level, and so lies several eV lower, so it's the distances between the lines here, the substrate's included, that compare with one. A shift is this line less the other, so that a positive one is a higher binding energy. Its initial-state part is the change in the depth of the shell's Kohn–Sham level without a hole, and its final-state part is the rest, which is negative where the hole is better screened. Satellites, multiplets and vibrations are left out.", "method": "Plane-wave PAW DFT in VASP 6.6.1, in r²SCAN, HSE06 and PBEsol, all on that one structure, with a cutoff of 450 eV, real-space projectors, Gaussian smearing of 0.05 eV, the Γ point, and the Coulomb kernel cut off across the vacuum. The PAW files are Al_GW, O, F, H and C. Each energy is the difference of two self-consistent total energies, with and without the hole (ΔSCF). The hole is spherical and has no spin, and the rest of the core is frozen. The runs have no spin. The electron leaves the slab. Our own classical correction turns the thin slab, with a hole in every cell, into a thick solid with one hole. It treats the hole as a charge in a layered dielectric (after Komsa and Pasquarello, Phys. Rev. Lett. 110, 095505, 2013), whose permittivity is the slab's own answer to a field in r²SCAN. With a hole the bands' fillings are held, with few or no empty bands, so VASP's warnings of too few bands and of their order are expected. The energy is minimised until a step gains under 3 meV, or for at most 16 steps (twice, if those still gain over 30), in PBEsol from the ground state's orbitals, and then in each other functional from the last one's. That aims at the state which grows out of the ground state, though where the hole pulls an empty level down, electrons can drift into it. Charges are Bader's, from critic2, and count the hole's own. They're only a rough guide to a shift, since a hole makes its atom's basin swell, and the border between two atoms of one element moves easily. So a species' gain of Bader electrons overstates what the hole draws from the slab, most of all where its atom is bonded to the surface. A bond here is a distance within about 0.4 Å of the sum of two covalent radii.", "scale": "The calculation gives only differences, so each functional is made to match one measured line of each element, which no shift depends on: C 1s at 290.84 eV in CH4 gas (as given by Wang and Chong, 2025); O 1s at 539.9 eV in H2O gas (as given by Ozaki et al., 2016); Al 2p3/2 at 72.7 eV from the Fermi level in aluminium (as given by Preobrajenski et al., 2021), with HSE06 made to match r²SCAN on AlCl3 gas instead. ", "known_errors": "Our lab check was on OH, water and small molecules on oxides, half of them on TiO₂. r²SCAN missed 14 measured shifts between two lines of one element in one sample by 0.30 eV on average, or 11% of their mean size (HSE06 by 0.31 eV and PBEsol by 0.29 eV), and by 1.1 at most, and had the right sign in 14 of the 14 of 0.2 eV or more. It missed 4 distances between lines of unlike elements by 0.34 eV on average, or 0.16% (HSE06 by 0.26 eV and PBEsol by 0.53 eV), and by 0.5 at most. That met our own marks. It had no case like this one, with such a species on this sort of substrate, so these values' errors may be larger. The scale of Al is set in a metallic crystal, and carries over to other materials less well. On such scales r²SCAN's binding energies of gases were off from measurements by -0.1 to +0.1 eV for Sn, -1.2 to -0.3 eV for Ti, -1.1 to -0.3 eV for Cr, +0.3 to +0.4 eV for Fe and +0.2 to +0.9 eV for Co (at most 0.3%), and no other element was tested. A distance between such a line and another element's has that error too, and shifts between like compounds should be surer. On the molecules by which we chose the PAW files, r²SCAN's shifts differed on average from those of all-electron PySCF, whose whole core relaxes, by 0.05 eV for C (1%; 10 molecules; 0.03 eV in the final-state part alone), 0.03 eV for O (2%; 8 molecules; 0.05 eV in the final-state part alone) and 0.15 eV for Al (6%; 6 molecules; 0.09 eV in the final-state part alone). In tests on a few insulators and semiconductors, a line moved by 0.03 eV on average and 0.16 at most with the holes twice as far apart, at the same coverage (21 holes, in PBEsol); by 0.03 eV on average and 0.10 at most with a thicker slab (9 holes, in PBEsol); by 0.01 eV on average and 0.08 at most with a finer k-mesh (15 holes, in PBEsol); by 0.03 eV on average and 0.13 at most with a cutoff of 600 eV and exact projectors (9 holes, in r²SCAN). Between our thin slabs of one compound, the distance of the substrate's own lines from each other varies by up to about 0.4 eV (0.7 in SrTiO₃). No shift of a surface species from a free molecule was checked against measurements, and such a one also has the error of the face's vacuum level. The lines are for this coverage, and include the field of the species in the other cells. In three PBEsol tests outside metals, a quarter of the coverage moved a line by 0.14 to 0.37 eV, or 14 to 27% of the species' change to the vacuum level. A line also depends on its structure: bonds 0.02 Å shorter moved one molecule's Hf 4f by 0.22 eV.", "substrate": {"about": "Its own lines are of a hole on one atom near the clean slab's middle, which is only 5 Å under its outermost atoms, moved by their initial-state shifts to the mean of that element's atoms there.", "binding_energy_eV": {"Al 2p3/2": {"r²SCAN": 81.18, "HSE06": 81.2, "PBEsol": 80.92}, "O 1s": {"r²SCAN": 537.72, "HSE06": 537.72, "PBEsol": 537.74}}, "standard_deviation_of_those_atoms'_levels_in_r²SCAN_eV": {"Al": 0.41, "O": 0.36}, "electronic_permittivity_in_the_slab's_middle_in_r²SCAN": 2.7, "change_of_the_vacuum_level_from_the_clean_face's_in_r²SCAN_eV": -0.43}, "lines": [{"line": "C 1s", "atom": "C1", "which_is": "C in CO, bonded to O, and to Al of the surface", "atoms_like_it_with_itself": 1, "bond_lengths_ang": {"O": [1.12], "surface Al": [2.22]}, "height_over_the_clean_face's_outermost_heavy_atom_ang": 0.3, "binding_energy_eV": {"r²SCAN": null, "HSE06": null, "PBEsol": null}}, {"line": "O 1s", "atom": "O2", "which_is": "O in CO, bonded to C", "atoms_like_it_with_itself": 1, "bond_lengths_ang": {"C": [1.12]}, "height_over_the_clean_face's_outermost_heavy_atom_ang": 1.4, "rerun": "So r²SCAN and HSE06 were run again from r²SCAN's own ground state, which stops sooner, with less of that transfer, and those are the values here. Where a transfer is real, the first value may be the better one. PBEsol's correction for the images takes the new dipole too. At first r²SCAN gave 542.43 eV.", "doubt": "Its energy was slow to settle, probably as electrons drifted into a level that the hole pulls down. So every functional's value may include some or all of that transfer, and a measured line may be split, or lie higher. ", "binding_energy_eV": {"r²SCAN": 542.79, "HSE06": 543.07, "PBEsol": 542.58}, "shifts": [{"from": "the substrate's own line", "eV": {"r²SCAN": 5.07, "HSE06": 5.35, "PBEsol": 4.84}, "initial-state_part_in_r²SCAN_eV": 4.06, "final-state_part_in_r²SCAN_eV": 1.01}, {"from": "free CO's O bonded to C", "eV": {"r²SCAN": 0.14, "HSE06": 0.46, "PBEsol": -0.16}, "initial-state_part_in_r²SCAN_eV": 2.29, "final-state_part_in_r²SCAN_eV": -2.15}], "in_r²SCAN": {"bader_charge_without_and_with_the_hole_e": [-1.07, -0.57], "species'_gain_of_bader_electrons_with_the_hole": 0.46, "correction_for_the_hole's_images_already_included_eV": 2.88}}, {"line": "Al 2p3/2", "atom": "Al3", "which_is": "surface Al bonded to F and 4 O, and to C of the species", "atoms_like_it_with_itself": 1, "bond_lengths_ang": {"F": [1.81], "O": [1.83, 1.88, 1.9, 1.99], "species C": [2.22]}, "height_over_the_clean_face's_outermost_heavy_atom_ang": -1.8, "binding_energy_eV": {"r²SCAN": 82.01, "HSE06": 82.0, "PBEsol": 81.67}, "shifts": [{"from": "the substrate's own line", "eV": {"r²SCAN": 0.83, "HSE06": 0.8, "PBEsol": 0.74}, "initial-state_part_in_r²SCAN_eV": 0.66, "final-state_part_in_r²SCAN_eV": 0.17}], "in_r²SCAN": {"bader_charge_without_and_with_the_hole_e": [2.52, 2.96], "correction_for_the_hole's_images_already_included_eV": 2.68}}], "agreement_of_the_functionals": {"shifts_whose_sign_they_agree_on": 2, "shifts_whose_sign_they_disagree_on": 1, "their_mean_span": "0.40 eV, or 20% of the shifts' mean size"}, "clean_face's_top_atoms'_binding_energies_in_r²SCAN_eV": ["Al bonded to 2 F and 2 O, 1.0 Å deep: 81.18", "Al bonded to 2 F and 2 O, 2.4 Å deep: 81.94", "O bonded to 3 Al, 2.1 Å deep: 537.58", "O bonded to 3 Al, 2.3 Å deep: 538.76", "Al bonded to 2 F and 3 O, 1.5 Å deep: 81.08", "Al bonded to F and 4 O, 2.0 Å deep: 82.10", "Al bonded to 4 O and 2 F, 2.7 Å deep: 81.97", "Al bonded to 4 O, 2.9 Å deep: 80.53", "Al bonded to 4 O, 2.7 Å deep: 81.53"], "structure": {"about": "In Å, with z along the outward normal. The atoms with lines are numbered, and the rest of the species and the slab's nearest atoms follow.", "cell_ang": [[10.363, 0.0, 0.0], [-0.074, 10.699, 0.0], [0.0, 0.0, 23.0]], "atoms": ["C1 0.00 0.00 0.00", "O2 -0.30 -0.02 1.08", "Al3 0.54 -0.03 -2.16", "F 1.87 1.06 -1.57", "O -0.97 -1.03 -2.43", "O 1.58 -1.58 -2.03", "O -0.66 1.38 -2.61", "O 1.47 0.23 -3.90", "Al -2.01 0.28 -3.05", "Al 2.42 -1.40 -3.72", "Al 2.83 1.29 -3.08", "Al -0.50 -2.51 -3.24", "Al -0.09 2.82 -3.46", "O 0.91 -2.43 -4.32", "O 3.78 -0.24 -2.96", "O 1.70 2.83 -3.49", "Al 2.28 -3.05 -1.29"]}, "run_times": ["the ground state of a slab in VASP, in PBEsol and then r²SCAN and then HSE06, with its answer to a field (105 atoms): 624 s on 16 vCPUs (AMD EPYC).", "a core hole of a slab in VASP, in PBEsol and then r²SCAN and then HSE06, 3 runs (105 atoms): 455 to 785 s each on 16 vCPUs (AMD EPYC).", "a core hole of a slab in VASP, in r²SCAN and then HSE06, 2 runs (105 atoms): 768 to 804 s each on 16 vCPUs (AMD EPYC, Intel Xeon)."]}